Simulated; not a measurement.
{"formula": "MnInBrCl2", "space_group": "P2_1/m", "property": "magnetic ground state among collinear orders", "method": {"name": "r²SCAN+U+rVV10 (U = 1.7 eV on Mn)", "program": "dft", "known_error": "On oxides and halides with a U in our tests, it told rightly whether a magnet has a net moment or is an antiferromagnet in 158 of 184, missed measured ordered moments by 0.3 μB on average, and gave an order to 10 of 11 that really have none. Its competing phases and elements may have used any of our builds. Put on one zero, their energies agreed within 0.13 meV per atom in nine of ten, but about one magnetic run in fifty ended in another state."}, "notes": ["The moments are spins alone, and a site's is that within a sphere whose radius is about 0.4 of its atom's shortest bond.", "In our tests on five chlorides and bromides, the gap in r²SCAN with a U was up to 1.5 eV too narrow."], "caution": "Some of these results are doubtful; see the notes after them.", "structure": {"cell": {"a": 7.991, "b": 5.1, "c": 7.369, "beta": 108.1}, "sites": [["Mn", "2e", 0.048, 0.25, 0.2048], ["In", "2e", 0.4557, 0.25, 0.7714], ["Br", "2e", 0.7997, 0.25, 0.3416], ["Cl", "2e", 0.3571, 0.25, 0.3577], ["Cl", "2e", 0.9627, 0.25, 0.8532]], "relaxed_in": "r²SCAN+U+rVV10 (U = 1.7 eV on Mn)", "starting_structure": "a calculated one from the Alexandria database"}, "values": {"magnetic_order": "antiferromagnetic", "kind_of_order_is_decided_in_this_method": true, "net_moment_μB_per_formula_unit": 0.0, "site_moments_μB": {"Mn": [4.36, -4.36]}, "list_of_orders": [{"order": "the ground state's order (spins opposed in half of the Mn–Mn pairs at 3.85 Å, all at 5.11 Å, half at 5.30 Å, all at 7.38 Å and half at 7.62 Å)", "energy_meV_per_magnetic_atom": -16.2}, {"order": "spins opposed in half of the Mn–Mn pairs at 3.85 Å, all at 5.11 Å, half at 5.30 Å, none at 7.38 Å and half at 7.62 Å", "energy_meV_per_magnetic_atom": -16.1}, {"order": "spins opposed in none of the Mn–Mn pairs at 3.85 Å, none at 5.11 Å, all at 5.30 Å, all at 7.38 Å and none at 7.62 Å", "energy_meV_per_magnetic_atom": -1.0}, {"order": "spins opposed in none of the Mn–Mn pairs at 3.85 Å, none at 5.11 Å, all at 5.30 Å, all at 7.38 Å and all at 7.62 Å", "energy_meV_per_magnetic_atom": -0.9}, {"order": "parallel spins", "energy_meV_per_magnetic_atom": 0}]}, "ground_state": {"method": "r²SCAN+U+rVV10", "program": "dft", "energy_above_hull_meV_per_atom": 71}, "notes_on_the_results": {"notes": ["By their coarse meshes of k-points, the list's energies can be several meV off.", "The crystal's relaxation moved far from the starting structure.", "Spins are opposed in half of the Mn–Mn pairs at 3.84 Å and in all at 5.10 Å. The spins form alternating (011) layers, 4.1 Å apart. The pairs that Cl bridges at over 140° are Mn–Cl–Mn at 5.10 Å (162°), all opposed.", "This is the lowest state found from 15 collinear starts. The list's distances and energies, per Mn, are from rougher runs with fewer k-points, on the structure relaxed from parallel spins. With the two compared states relaxed and with the full k-points, this state lies 16.5 meV per Mn below parallel spins. The list leaves out further states, from −0.8 up."]}}